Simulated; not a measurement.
{"formula": "Sr2SnS3F2", "space_group": "Pnma", "property": "effective masses", "method": {"name": "r²SCAN without spin–orbit coupling or phonons, as the bare bands' conductivity masses, averaged over each edge's carriers at 300 K", "program": "The DFT code and BoltzTraP2 26.3.1", "known_error": "In our tests against HSE06 with spin–orbit coupling, r²SCAN's mean masses were 8% off for the electrons of 12 semiconductors and 13% off for the holes of nine, which were mostly too light."}, "notes": ["A carrier's mass is the harmonic mean over directions.", "The distance to the next band is the least at one k-point, among the states within 0.1 eV of the edge.", "Spin–orbit coupling on its heavy atoms can change the masses markedly.", "The remaining notes are on the crystal's structure and ground state.", "The gap in r²SCAN is typically 20 to 30% too narrow, by our tests."], "structure": {"cell": {"a": 5.967, "b": 18.898, "c": 5.975}, "sites": [["Sr", "8d", 0.2469, 0.073, -0.0024], ["Sn", "4c", 0.343, 0.25, 0.5727], ["S", "4c", 0.2511, 0.25, -0.0238], ["S", "8d", 0.2571, 0.6326, -0.0137], ["F", "8d", 0.0008, 0.4997, 0.2525]], "relaxed_in": "r²SCAN", "starting_structure": "a measured one from the Crystallography Open Database"}, "values": {"electron_mass_mₑ": 0.89, "electron_masses_by_direction_mₑ": {"along a": 0.68, "along c": 0.79, "along b": 1.5}, "electron_density_of_states_mass_mₑ": 0.82, "effective_density_of_conduction_states_at_300_K_per_cm3": 1.9e+19, "conduction_bottom_at": "Γ", "distance_to_the_next_conduction_band_eV": 0.0, "hole_mass_mₑ": 2.0, "hole_masses_by_direction_mₑ": {"along c": 1.1, "along a": 1.7, "along b": 26}, "hole_density_of_states_mass_mₑ": 3.1, "effective_density_of_valence_states_at_300_K_per_cm3": 1.4e+20, "valence_top_at": "Γ", "distance_to_the_next_valence_band_eV": 0.0}, "ground_state": {"method": "r²SCAN", "program": "dft", "energy_above_hull_meV_per_atom": 0, "magnetic_order": "none"}, "run_times": {"this_property": ["r²SCAN single point with band energies, 6 runs (32 atoms, 16 k-points): from 17 s (bands at 27 k-points) to 64 s (bands at 320 k-points) on 16 vCPUs (AMD EPYC), summing to 4.5 min.", "r²SCAN single point with band energies (32 atoms, 16 k-points, bands at 1 k-point): 19 s on 4 vCPUs (AMD EPYC).", "BoltzTraP2, band interpolation and Boltzmann transport (32 atoms, 12 bands, 447 irreducible k-points): 13 s on 4 vCPUs (AMD EPYC).", "Together these used 75 vCPU-minutes."]}}